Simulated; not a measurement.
{"formula": "Sr3Ag2In3", "space_group": "Cmcm", "property": "electric field gradients and quadrupole couplings", "method": {"name": "r²SCAN", "program": "dft", "known_error": "In our tests on 74 crystals, 83 quadrupole couplings of various elements lay typically 10% from the measured ones, and within 25% four times in five, though small ones can be far off."}, "notes": ["The gradients are for atoms at rest. Vzz is the tensor's principal value of largest size. A coupling is the size of eQVzz/h, for the isotope's tabulated quadrupole moment Q (Stone, IAEA, INDC(NDS)-0833, 2021). A site's number counts its element's sites in the structure's order.", "Spin–orbit coupling is left out, which can move the gradients at and beside In. In our tests it moved some heavy elements' by next to nothing, and Bi's in Bi₂Se₃ by over half."], "caution": "Some of these results are doubtful; see the notes after them.", "values": {"sites": {"Sr1": {"Vzz_1e21_V_per_m2": -1.83, "asymmetry": 0.01, "isotope": "87Sr", "quadrupole_coupling_size_MHz": 13.5, "highest_NQR_line_MHz": 2.25}, "Sr2": {"Vzz_1e21_V_per_m2": 2.36, "asymmetry": 0.2, "isotope": "87Sr", "quadrupole_coupling_size_MHz": 17.4, "highest_NQR_line_MHz": 2.89}, "Ag": {"Vzz_1e21_V_per_m2": 7.15, "asymmetry": 0.22}, "In1": {"Vzz_1e21_V_per_m2": 3.91, "asymmetry": 0.83, "Vzz_axis": "along b", "isotope": "115In", "quadrupole_coupling_size_MHz": 72.9, "highest_NQR_line_MHz": 11.4}, "In2": {"Vzz_1e21_V_per_m2": 8.87, "asymmetry": 0.61, "Vzz_axis": "towards a neighbouring Ag", "isotope": "115In", "quadrupole_coupling_size_MHz": 166, "highest_NQR_line_MHz": 26.7}}}, "structure": {"cell": {"a": 4.992, "b": 11.383, "c": 16.654}, "sites": [["Sr", "4c", 0, 0.1237, 0.25], ["Sr", "8f", 0, 0.4099, 0.1079], ["Ag", "8f", 0, 0.2948, 0.5995], ["In", "4c", 0, 0.8259, 0.25], ["In", "8f", 0, 0.1205, 0.0388]], "relaxed_in": "r²SCAN", "starting_structure": "a calculated one from the Alexandria database"}, "ground_state": {"method": "r²SCAN", "program": "dft", "energy_above_hull_meV_per_atom": 37, "magnetic_order": "none"}, "notes_on_the_results": {"notes": ["By Löwdin's projections, In1's p orbital along the axis of Vzz holds 0.84 electrons, and the two across it 0.86 each on average; In2's p orbital along the axis of Vzz holds 0.73 electrons, and the two across it 0.82 each on average. These counts move charge from anions to cations, so they compare only between sites with like neighbours, and to about 0.03 electron. In our tests an imbalance of under 0.2 electron followed the gradient poorly.", "At Sr1, Sr2 and Ag, a coarser mesh of k-points may change the gradient by up to a quarter, or by 0.04 × 10²¹ V/m² where it is small.", "Where the asymmetry is near 1, Vzz's sign and axis say little."]}, "run_times": {"this_property": ["r²SCAN single point with electric field gradients, 2 runs (16 atoms): 18 s (240 k-points) and 37 s (480 k-points) on 16 vCPUs (AMD EPYC).", "r²SCAN single point (16 atoms, 240 k-points): 28 s on 16 vCPUs (AMD EPYC).", "Together these used 22 vCPU-minutes."]}}